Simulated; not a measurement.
{"formula": "Mg2Pd3Al9", "space_group": "C2/c", "property": "orbital make-up of the electronic states", "method": {"name": "r²SCAN, with Löwdin's projections of the states", "program": "our DFT code", "known_error": "In our tests on 61 crystals, our DFT code and VASP agreed within 0.05 eV on a centre and 1 point on a share nine times in ten, but another choice of orbitals often changes a share by 10 to 60% of itself, and typically moves a centre by 0.1 eV, or by 0.3 for an early metal's d and 0.7 for a metal's p."}, "notes": ["Our DFT code projects the states on free atoms' orbitals, made orthogonal by Löwdin's method, and our own script averages over energy, so counts and shares are approximate.", "A shell's centre is the mean energy of the middle 80% of its filled states, over all its element's atoms, and its marks are the means around their 10% and 90% points. Its count includes its share of the bonds, so a formally empty shell has one too.", "Energies are from the Fermi level, and states are counted down to −12 eV, or −17 for Al 3p. A shell may have gaps between its marks, so its centre is a mean and needn't be a level. Weight in a distant band can pull a mark far out, and the centre too.", "Densities of states are of both spins, and are converged to about 5%, except beside narrow peaks and in dips. Those at the Fermi level are averaged over about 0.1 eV, so beside a steep edge they take in its tail.", "The rest of the states lies in shells that aren't named, such as most elements' outer s, or in no orbital, as between the atoms. Most metals' empty p shells aren't projected on, so their neighbours' counts and shares take in part of that weight."], "structure": {"cell": {"a": 13.194, "b": 7.39, "c": 10.412, "beta": 115.51}, "sites": [["Mg", "8f", 0.1773, 0.0711, 0.2471], ["Pd", "4c", 0.25, 0.25, 0], ["Pd", "8f", 0.0891, 0.2452, 0.51], ["Al", "4e", 0, 0.3476, 0.25], ["Al", "8f", 0.0555, 0.0751, 0.9149], ["Al", "8f", 0.1016, 0.3214, 0.7504], ["Al", "8f", 0.1036, 0.4076, 0.0645], ["Al", "8f", 0.2228, 0.4108, 0.4248]], "relaxed_in": "r²SCAN", "starting_structure": "a calculated one from the Alexandria database"}, "values": {"filled_shells": {"Pd 4d": {"electrons_per_atom": 9.3, "centre_eV": -4.7, "lower_mark_eV": -6.0, "upper_mark_eV": -3.0}, "Al 3p": {"electrons_per_atom": 2.3, "centre_eV": -4.0, "lower_mark_eV": -8.1, "upper_mark_eV": -0.9}}, "states_at_the_fermi_level_per_eV_per_atom": 0.21, "mean_states_per_eV_per_atom_in_ranges_from_the_fermi_level": {"−1.5 to 0 eV": 0.29, "−0.3 to 0 eV": 0.22, "0 to 0.3 eV": 0.17, "0 to 1.5 eV": 0.28}, "shares_at_the_fermi_level_percent": {"Al 3p": 56, "Pd 4d": 9, "the rest": 35}, "states_at_the_fermi_level_per_eV_per_atom_of_its_element": {"Pd 4d": 0.09, "Al 3p": 0.19}}, "ground_state": {"method": "r²SCAN", "program": "our DFT code", "energy_above_hull_meV_per_atom": 17, "magnetic_order": "none"}, "notes_on_the_results": {"notes": ["Within 1.5 eV of the Fermi level the density of states, per eV and atom and averaged over about 0.1 eV, is highest (0.42) at the upper end of that range. Within 1.5 eV of the Fermi level it is lowest (0.16) at +0.20 eV."]}, "run_times": {"this_property": ["Our DFT code, r²SCAN single point with density of states (28 atoms, 6×6×6 k-mesh, 11×11×11 k-mesh for the density of states): 1.9 min on 16 vCPUs (AMD EPYC)."]}}